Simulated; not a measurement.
{"formula": "CsAuSe3", "space_group": "C2/c", "property": "Mössbauer parameters", "of": {"nucleus": "197Au"}, "method": {"name": "r²SCAN+rVV10", "program": "dft", "known_error": "Those of linear gold(I) were 11 to 38% too small, and those of square-planar gold(III) up to 1.9 mm/s off, most of all where the measured one is near zero."}, "notes": ["Spin–orbit coupling is left out, which can move the gradients at and beside Au. In our tests it moved some heavy elements' by next to nothing, and Bi's in Bi₂Se₃ by over half.", "The line was fitted to shifts from −1.47 to +2.45 mm/s, so one outside that range may be further off.", "The remaining notes are on the crystal's structure and ground state.", "The gap in r²SCAN+rVV10 is typically 20 to 30% too narrow, by our tests."], "values": {"sites": {"Au": {"isomer_shift_mm_per_s": null, "quadrupole_splitting_mm_per_s": -5.01, "Vzz_1e21_V_per_m2": -47.2, "asymmetry": 0.05, "Vzz_axis": "towards a neighbouring Se"}}}, "structure": {"cell": {"a": 6.519, "b": 13.524, "c": 7.576, "beta": 111.72}, "sites": [["Cs", "4e", 0, 0.1518, 0.25], ["Au", "4e", 0, 0.4259, 0.25], ["Se", "4e", 0, 0.8035, 0.25], ["Se", "8f", 0.2181, 0.4133, 0.0526]], "relaxed_in": "r²SCAN+rVV10", "starting_structure": "a measured one from the Crystallography Open Database"}, "ground_state": {"method": "r²SCAN+rVV10", "program": "dft", "energy_above_hull_meV_per_atom": 7, "magnetic_order": "none"}, "notes_on_the_results": {"notes": ["The parameters are for atoms at rest. Velocities are for the γ ray of 77.3 keV. The splitting has the sign of eQVzz, for the ground level's tabulated quadrupole moment Q of +547 mb (Stone, IAEA, INDC(NDS)-0833, 2021).", "At Au the isomer shift comes out as +3.06 mm/s.", "By Löwdin's projections in the DFT code, Au's d orbitals hold 9.65 electrons, and dxy + dx²−y² − (dxz + dyz)/2 − dz² is +0.22, with z along the axis of Vzz. These counts move charge from anions to cations, so they compare only between sites with like neighbours, and to about 0.03 electron. A positive imbalance makes Vzz more positive, but uneven p orbitals, which aren't counted, often outweigh it.", "The isomer shift is against a source in Pt, from the density at the nucleus by a straight line that is fitted to the measured shifts of 12 sites. It misses those by nearly a fifth of their range, so the shift isn't given as a value."]}, "run_times": {"this_property": ["r²SCAN+rVV10 single point with electric field gradients (10 atoms, 120 k-points): 25 s on 4 vCPUs (Intel Xeon).", "r²SCAN+rVV10 single point (10 atoms, 120 k-points): 47 s on 4 vCPUs (AMD EPYC).", "Together these used 4.8 vCPU-minutes."]}}